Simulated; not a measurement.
{"formula": "Ba2AgCuS2F2", "space_group": "P-4m2", "property": "relaxed structure and formation energy", "method": {"name": "r²SCAN", "program": "dft", "known_error": "On compounds other than oxides and halides in our tests, it missed measured formation enthalpies by 0.06 eV per atom and volumes by 1.6% on average. Its competing phases and elements may have used any of our builds. Put on one zero, their energies agreed within 0.13 meV per atom in nine of ten, but about one magnetic run in fifty ended in another state."}, "notes": ["A learned potential took the relaxation's first steps, and DFT finished it. No distortion of lower symmetry was looked for, except any that an order of spins or orbitals brings, so the crystal may be unstable against one.", "The hull is built from a list of measured and predicted phases of these elements, in the same method. Most of those were relaxed by a learned potential and then loosely by DFT, which in a few left the potential's cell as it was.", "In our tests the cohesive energies of 22 transition metals missed by 0.4 eV per atom on average, and a compound carries its elements' errors in proportion.", "A label such as F1 counts that element's sites, in the structure's order.", "Our list of phases has no other structure of this formula, so none was compared.", "r²SCAN puts Cu's and Ag's filled d levels too high, so such a compound's gap is typically 0.6 to 1.1 eV too narrow, and can close."], "values": {"formation_energy_eV_per_atom": -2.246, "energy_above_hull_meV_per_atom": 32, "cohesive_energy_eV_per_atom": 4.56, "band_gap_eV": 1.92, "gap_is_direct": true, "least_direct_gap_eV": 1.92, "density_g_per_cm3": 5.65, "volume_Å3_per_atom": 20.13, "magnetic_order": "none", "dimensions_of_bonding": 3, "is_polar": false, "nearest_neighbours_Å": {"Ag–S": 2.57, "Cu–S": 2.57, "Ba–F": 2.62}, "neighbours": {"Ag": "4 S at 2.57 Å and 4 Cu at 2.96 Å [AgS₄ tetrahedron]", "Ba": "4 F at 2.62 Å and 4 S at 3.33 Å", "Cu": "4 S at 2.57 Å and 4 Ag at 2.96 Å [CuS₄ tetrahedron]", "S": "2 Ag at 2.57 Å, 2 Cu at 2.57 Å and 4 Ba at 3.33 Å", "F1": "4 Ba at 2.62 Å", "F2": "4 Ba at 2.62 Å"}, "shortest_distances_of_other_pairs_Å": {"Ag–Ba": 3.67, "Ba–Cu": 3.67}, "lowest_mixture_of_other_formulas": [{"formula": "BaAgSF", "space_group": "P4/nmm", "share_of_atoms": 0.5, "formation_energy_eV_per_atom": -2.274, "structure_is_from": "the Materials Project"}, {"formula": "BaCuSF", "space_group": "P4/nmm", "share_of_atoms": 0.5, "formation_energy_eV_per_atom": -2.282, "structure_is_from": "the Materials Project"}], "energy_above_that_mixture_meV_per_atom": 32}, "structure": {"cell": {"a": 4.184, "c": 9.2}, "sites": [["Ag", "1a", 0, 0, 0], ["Ba", "2g", 0, 0.5, 0.3279], ["Cu", "1b", 0.5, 0.5, 0], ["S", "2g", 0, 0.5, 0.8383], ["F", "1c", 0.5, 0.5, 0.5], ["F", "1d", 0, 0, 0.5]], "relaxed_in": "r²SCAN", "before_relaxation": {"source": "a calculated one from the Open Quantum Materials Database", "space_group": "P-4m2", "cell": {"a": 4.174, "c": 9.11}, "sites": [["Ag", "1a", 0, 0, 0], ["Ba", "2g", 0, 0.5, 0.3253], ["Cu", "1b", 0.5, 0.5, 0], ["S", "2g", 0, 0.5, 0.8373], ["F", "1c", 0.5, 0.5, 0.5], ["F", "1d", 0, 0, 0.5]]}}, "notes_on_the_results": {"notes": ["Through its 4 S, Ag shares edges with 4 Ba and 4 Cu, and corners with 4 Ag (Ag–S–Ag 109°) and 8 Ba. Through its 4 S and 4 F, Ba shares faces with 4 Ba, edges with 2 Ag, 4 Ba and 2 Cu, and corners with 4 Ag, 4 Ba and 4 Cu. Through its 4 S, Cu shares edges with 4 Ag and 4 Ba, and corners with 8 Ba and 4 Cu (Cu–S–Cu 109°).", "The formation energy is relative to fcc Ag, bcc Ba, fcc Cu, orthorhombic S₈ and F₂ molecules.", "No moments survive from a start with parallel spins.", "The band gap is direct, at Γ."]}, "run_times": {"relaxation_and_ground_state": ["The learned potential PET-MAD, first guess at the structure, which DFT may not use (8 atoms): 12 s on 4 vCPUs (AMD EPYC).", "r²SCAN single point, 2 runs (8 atoms): 11 s (64 k-points, spin-polarised) and 12 s (256 k-points) on 4 vCPUs (AMD EPYC).", "r²SCAN relaxation (8 atoms, 64 k-points, 4 steps): 10 s on 4 vCPUs (AMD EPYC).", "r²SCAN single point with band energies, 2 runs (8 atoms, 64 k-points): 6 s (bands at 3 k-points) and 18 s (bands at 58 k-points) on 4 vCPUs (AMD EPYC).", "Together these used 4.6 vCPU-minutes."]}}